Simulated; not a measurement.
{"formula": "Ca3Al3NbSi2O14", "space_group": "P321", "property": "point defect", "of": {"defect": "Si vacancy"}, "method": {"name": "r²SCAN supercell at one k-point, searched from several starting structures in PBEsol, corrected for its size, and set against HSE06's band edges", "program": "VASP 6.6.1, with our DFT code for the band edges and the permittivity, and pydefect 0.10.1 for the correction"}, "notes": ["Charges from +4 to −4 were calculated, in a supercell of 69 atoms whose images lie 9.4 Å apart. There, at one mean-value k-point, away from Γ, VASP relaxed 62 defect structures with PBEsol, and then, with r²SCAN, the best at each charge that the defect held. A relaxation stops, often at its first step in the second functional, once it is predicted to gain under 4 meV more in the first or 8 meV in the second, and that gain is counted. One that runs out of steps may have up to 50 meV left. The size correction (after Kumagai and Oba) uses a static permittivity of 14.0 to 17.0 by axis.", "At a charge of −2 or above, the vacancy's holes can bond the anions around it in many ways. So further starting structures brought those anions together, or moved one towards the empty site. The most promising new structures, if any, were also relaxed in r²SCAN, and count where it finds them clearly lower. A still lower one isn't ruled out.", "The remaining notes are on the crystal's structure and ground state.", "In a wide-gap oxide of Ti, V, Nb, Ta, Mo or W, the gap in r²SCAN is typically 0 to 15% below the measured edge of absorption, by our tests."], "caution": "Some of these results are doubtful; see the notes after them.", "values": {"host_band_gap_eV": 5.59, "stable_charges": [0, -1, -2, -3, -4], "further_charges_may_be_stable": true, "transition_levels": [{"charges": "0/-1", "above_valence_band_eV": 2.67, "below_conduction_band_eV": 2.92}, {"charges": "-1/-2", "above_valence_band_eV": 2.91, "below_conduction_band_eV": 2.68}, {"charges": "-2/-3", "above_valence_band_eV": 3.96, "below_conduction_band_eV": 1.63}, {"charges": "-3/-4", "above_valence_band_eV": 3.98, "below_conduction_band_eV": 1.62}], "formation_energy_with_fermi_level_at_valence_band_top_eV": {"0": 5.17, "-1": 7.83, "-2": 10.74, "-3": 14.71, "-4": 18.68}, "formation_energy_with_fermi_level_in_mid_gap_eV": 5.04, "growth_for_these_energies": {"favours_the_defect": "most", "chemical_potentials_from_elements_at_0_K_eV": {"Si": -7.38}, "in_equilibrium_with": ["the phases into which the crystal would decompose, in its place", "O₂ gas at 1000 K and 1 bar", "solid Al₂O₃ from the Materials Project", "solid Ca₂Nb₂O₇ from the Materials Project", "solid Ca₃Al₂Si₃O₁₂ from the Materials Project", "solid Ca₂AlNbO₆ from Alexandria"]}, "opposite_growth": {"chemical_potentials_from_elements_at_0_K_eV": {"Si": -1.86}, "in_equilibrium_with": ["the phases into which the crystal would decompose, in its place", "solid Al₂O₃ from the Materials Project", "solid Ca₂Nb₂O₇ from the Materials Project", "solid Ca₃Al₂Si₃O₁₂ from the Materials Project", "solid CaNb₂O₄ from the Materials Project"], "adds_to_formation_energy_eV": 5.51}, "unpaired_electrons": {"0": 0, "-1": 1, "-2": 0, "-3": 1, "-4": 0}}, "structure": {"cell": {"a": 8.011, "c": 4.911}, "sites": [["Ca", "3e", 0.4232, 0, 0], ["Al", "3f", 0.7435, 0, 0.5], ["Nb", "1a", 0, 0, 0], ["Si", "2d", "1/3", "2/3", 0.4558], ["O", "2d", "1/3", "2/3", 0.7812], ["O", "6g", 0.0905, 0.2269, 0.7579], ["O", "6g", 0.155, 0.6835, 0.3197]], "relaxed_in": "r²SCAN", "starting_structure": "a calculated one from the Materials Cloud three-dimensional crystals database, as copied in the data set Massive Atomic Diversity"}, "ground_state": {"method": "r²SCAN", "program": "our DFT code", "energy_above_hull_meV_per_atom": 17, "magnetic_order": "none"}, "notes_on_the_results": {"notes": ["Aligned by the mean electrostatic potential, HSE06's valence-band top lies 0.77 eV below r²SCAN's, and its conduction-band bottom 0.39 eV above r²SCAN's, whose gap is 4.43 eV with the supercell's settings. Unless it is said below, a deep level stays put while those edges move, so its depth changes by that edge's shift.", "At a charge of −4, its 4 nearest O (at first 1.60 to 1.64 Å away) move about 0.4 Å outwards. At a charge of −3, with one unpaired electron and 90% of the atoms' spin on one O, its 4 nearest O (at first 1.60 to 1.64 Å away) move about 0.4 Å outwards. At a charge of −2, one O atom nearby moves 1.2 Å away from the site, and then has 1 Al at 1.76 Å, 1 Nb at 2.18 Å and 2 Ca at 2.34 to 2.54 Å, while 2 other O atoms move 0.6 to 1.1 Å, and two O have formed a bond of 1.50 Å. At a charge of −1, with one unpaired electron and 88% of the atoms' spin on two O, one O atom nearby moves 1.2 Å away from the site, and then has 1 Al at 1.76 Å, 1 Nb at 2.20 Å and 2 Ca at 2.37 to 2.46 Å, while 2 other O atoms move 0.6 to 1.1 Å, and two O have formed a bond of 1.37 Å. At a charge of 0, one O atom nearby moves 1.5 Å, into the empty site, and then has 2 O at 1.47 Å, while one other O atom moves 0.7 Å away from the site.", "These energies put the crystal 17 meV per atom above its competing phases of other formulas, which is within the functional's error, so it is taken as level with them, which narrows the chemical potentials' range or fixes them.", "At a charge of −2 the defect can capture a hole from the valence-band top, which frees 2.91 eV. Its luminescence isn't settled, since the run at a charge of −1 with the atoms held didn't finish.", "At a charge of +2, but for the move of the valence-band top to HSE06's, holes are bound hardly more deeply than in the perfect crystal, if at all, and may lie on the host. So that charge isn't counted. Whether a charge more positive than 0 is stable isn't known, since that turns on an energy that this method can't give.", "These numbers aren't settled, and are only for information. With the Fermi level at the valence-band top, the formation energy came out at −0.21 eV at a charge of +4, 0.11 eV at +3, 1.29 eV at +2 and 3.30 eV at +1. Counted from the valence-band top, the runs put the level (+4/+3) at 0.32 eV, the level (+3/+2) at 1.18 eV and the level (+2/0) at 1.94 eV.", "O₂ is taken as no richer than at 1000 K and 1 bar, and all else is at 0 K. With the Fermi level less than 0.92 eV below the conduction-band bottom its energy is below zero, so it would form until it had pushed the Fermi level back.", "The size correction reaches 3.4 eV, so the energy at a charge of −3 and −4 is less sure. The charge −3 is stable by only 0.01 eV, which is within this method's error, so it may not be stable at all. Only the nearest neighbours are listed, so longer bonds may be left out. In such a compound of Nb, HSE06's gap may be too wide as well as too narrow, and the levels' depths err with it. The edges' error also passes into the formation energies of charged states, and of those with a shallow or localised carrier."], "on_the_method": {"known_error": "This sort of defect wasn't checked systematically, but donors' levels deeper than 0.1 eV were 0.4 eV from measured ones on average, and anion vacancies' 0.6 eV; formation energies were 0.5 eV off for Schottky and Frenkel pairs, nearly all in halides, and a like calculation of neutral oxygen vacancies was 0.8 eV off."}}, "run_times": {"this_property": ["Our DFT code, r²SCAN single point (23 atoms, 36 k-points): 12 s on 4 vCPUs (AMD EPYC).", "Our DFT code, HSE06 single point with band energies (23 atoms, 36 k-points, bands at 5 k-points): 79 s on 16 vCPUs (AMD EPYC).", "Our DFT code, r²SCAN single point with band energies (23 atoms, 72 k-points, bands at 4 k-points): 16 s on 4 vCPUs (AMD EPYC).", "Our DFT code, r²SCAN DFPT Γ-point phonons, permittivity and Born charges with their ground state (23 atoms, 36 k-points, further k-points of its own for the field's response): 42 s on 16 vCPUs (AMD EPYC).", "pydefect, finite-size charge corrections, 61 runs: 2 to 3 s each on 4 vCPUs (AMD EPYC), summing to 2.2 min.", "Its runs, timed or not, include those on the perfect crystal, and any on an element, but not those behind its hull of competing phases."]}}